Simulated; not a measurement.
{"formula": "Y5ZrAs6", "space_group": "C2/m", "property": "Bader charges", "method": {"name": "r²SCAN, with Bader's analysis of the density", "program": "our DFT code", "known_error": "In our tests on over 100 crystals, our DFT code's and VASP's mean charges of an element differed by 0.01 e in the median, and by about 0.3 e at most, in perchlorates, where our DFT code's match a calculation with all the electrons."}, "notes": ["A Bader charge is not an oxidation state: in a salt it's usually smaller, and in an alloy it also counts how the atoms share the space.", "Our own script averages the atoms' charges, and gives any maximum of the density on a bond between two like atoms of a non-metal or metalloid to those atoms.", "Electrons between the atoms, as in an electride, count as an atom's unless the density has a maximum there."], "structure": {"cell": {"a": 7.047, "b": 12.194, "c": 7.043, "beta": 109.53}, "sites": [["Y", "2a", 0, 0, 0], ["Y", "4g", 0, 0.3312, 0], ["Y", "4h", 0, 0.166, 0.5], ["Zr", "2d", 0, 0.5, 0.5], ["As", "4i", 0.258, 0, 0.7454], ["As", "8j", 0.2433, 0.3379, 0.7438]], "relaxed_in": "r²SCAN", "starting_structure": "a calculated one from the Alexandria database"}, "values": {"mean_charges_e": {"Y": 1.8, "Zr": 1.82, "As": -1.8}, "mean_basin_volumes_Å3": {"Y": 15.4, "Zr": 15.1, "As": 32.2}}, "ground_state": {"method": "r²SCAN", "program": "our DFT code", "energy_above_hull_meV_per_atom": 7, "magnetic_order": "none"}, "repeats": [{"of": "Bader's analysis", "report": ["The program critic2 divided VASP's r²SCAN density of our DFT code's structure among the atoms by Bader's method.", "Bader charges, in e, as each element's mean: Y +1.79, Zr +1.80 and As −1.79."]}], "run_times": {"this_property": ["Our DFT code, r²SCAN single point with Bader charges (12 atoms, 288 k-points): 17 s on 16 vCPUs (AMD EPYC)."]}}